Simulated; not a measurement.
{"formula": "Li2AlH5", "space_group": "Cmcm", "property": "Bader charges", "method": {"name": "r²SCAN, with Bader's analysis of the density", "program": "our DFT code", "known_error": "In our tests on over 100 crystals, our DFT code's and VASP's mean charges of an element differed by 0.01 e in the median, and by about 0.3 e at most, in perchlorates, where our DFT code's match a calculation with all the electrons."}, "notes": ["A Bader charge is not an oxidation state: in a salt it's usually smaller, and in an alloy it also counts how the atoms share the space.", "Our own script averages the atoms' charges, and gives any maximum of the density on a bond between two like atoms of a non-metal or metalloid to those atoms.", "The remaining notes are on the crystal's structure and ground state.", "The gap in r²SCAN is typically 20 to 30% too narrow, by our tests."], "structure": {"cell": {"a": 3.479, "b": 9.494, "c": 9.107}, "sites": [["Li", "8f", 0, 0.1362, 0.0622], ["Al", "4c", 0, 0.8271, 0.25], ["H", "4c", 0, 0.3048, 0.25], ["H", "8f", 0, 0.0503, 0.6181], ["H", "8f", 0, 0.2993, 0.6086]], "relaxed_in": "r²SCAN", "starting_structure": "a calculated one, made by putting other elements into a structure from the Materials Project or the Crystallography Open Database and relaxing it with the learned potential PET-OMat"}, "values": {"mean_charges_e": {"Li": 0.89, "Al": 2.38, "H": -0.83}, "mean_basin_volumes_Å3": {"Li": 3.6, "Al": 4.5, "H": 12.7}}, "ground_state": {"method": "r²SCAN", "program": "our DFT code", "energy_above_hull_meV_per_atom": 20, "magnetic_order": "none"}, "run_times": {"this_property": ["Our DFT code, r²SCAN single point with Bader charges (16 atoms, 288 k-points): 21 s on 4 vCPUs (Intel Xeon)."]}}